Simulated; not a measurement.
{"material": "amorphous Si₆₇La₂₆Al₇ oxide", "family": "silicate glasses and oxynitrides", "design": {"base": "Si", "second": "Al", "second_percent": 7, "third": "La", "third_percent": 26, "fourth": null, "fourth_percent": 0, "nitrogen": 0}, "nominal_atomic_percent": {"Al": 2.47, "La": 9.17, "O": 64.73, "Si": 23.63}, "method": "One cell of this glass, which learned potentials quenched from the melt and DFT then relaxed. One cell's values scatter about the glass's. Springs kept the hot anions from pairing. So fast a quench leaves more disorder than a real glass has, and the composition may really crystallise or unmix. VASP then calculated the cells in r²SCAN+rVV10 at one k-point, without spin. A cell counts as relaxed if no force is over 0.15 eV/Å. A learned potential proposes how the ions follow a strain or a field, and directions in which it slides are pinned. That can leave one cell's modulus a fifth too high. The moduli are Voigt's averages, an upper bound. Neighbours are counted within 1.32 times the cation's usual distance to its three nearest anions, and their means are over the cations. The mean bond length averages each kind of bond's median. The formation energy is from the elements' crystals and molecules, whose runs had their own cutoff and k-meshes, with no correction. The electrons' responses are plain r²SCAN's. The spectrum is of independent electrons on a finer mesh, with the empty bands raised by HSE06's shift. Tauc's line is fitted where α is 30,000 to 200,000 per cm, and no gap is given where it ends well below the cells' lowest transitions. The index is at 633 nm, from ε∞ in a finite field, with that spectrum's dispersion.", "check_against_measurements": {"summary": "Against measurements on dense films and bulk glasses of oxides and oxynitrides, this method's mean error, and its root-mean-square error in a change, were: density 1% low and 5% (45 cases); Young's modulus 18% low and 21% (29 cases); index 1% high and 3% (34 cases); dielectric constant κ 3% low and 37% (76 cases); Tauc gap 13% low and 23% (31 cases, and 1 with no value). Over amorphous materials of all sorts, they were 1% high and 2% for 50 bond lengths, and 1% high and 13% for 53 coordination numbers. No formation energy or thermal conductivity was compared.", "properties": {"density": {"bar": "met", "least_change_taken_as_resolved": "12%"}, "Young's modulus": {"bar": "missed, with an error in a change of 21% (23% among films), against a bar of 11% and 64% for predicting no change", "least_change_taken_as_resolved": "26%"}, "refractive index": {"bar": "missed, with an error in a change of 4.1% among films, against a bar of 3.5% and 19% for predicting no change", "least_change_taken_as_resolved": "7%"}, "dielectric constant κ": {"bar": "missed, with an error in a change of 37% (45% among films), against a bar of 15% and 90% for predicting no change", "least_change_taken_as_resolved": "57%"}, "Tauc gap": {"bar": "missed, with an error in a change of 23%, against a bar of 9% and 39% for predicting no change", "least_change_taken_as_resolved": "26%"}, "mean bond length": {"bar": "missed, with an error in a change of 2.7% among films, against a bar of 2% and 22% for predicting no change", "least_change_taken_as_resolved": "4%"}, "mean coordination number": {"bar": "missed, with an error in a change of 13% (15% among films), against a bar of 10% and 69% for predicting no change", "least_change_taken_as_resolved": "17%"}}}, "atoms_in_the_cell": {"Al": 2, "La": 10, "O": 66, "Si": 24}, "density_g_per_cm3": 3.688, "youngs_modulus_gpa": 65.596, "mean_coordination": 4.833, "mean_bond_length_angstrom": 1.999, "formation_energy_ev_per_atom": -3.205, "static_dielectric_constant": 9.347, "refractive_index": 1.678, "tauc_gap_ev": 6.514, "bulk_modulus_gpa": 52.922, "shear_modulus_gpa": 25.357, "electronic_dielectric_constant": 2.774, "hse06_gap_between_levels_at_gamma_ev": 6.005, "failures": [], "structure_from_the_learned_potential": {"cubic_cell_side_angstrom": 11.266, "positions_angstrom": {"Al": [[10.099, 10.907, 5.853], [6.291, 0.95, 9.335]], "La": [[6.001, 1.352, 5.934], [1.401, 2.21, 2.493], [10.504, 0.778, 10.068], [9.074, 9.4, 1.612], [1.414, 8.312, 3.596], [3.036, 5.307, 0.395], [5.853, 6.336, 3.553], [8.229, 5.079, 6.915], [7.058, 6.546, 10.15], [1.074, 4.686, 6.665]], "O": [[8.734, 10.073, 5.135], [4.349, 6.728, 10.16], [2.791, 4.268, 2.725], [1.224, 10.313, 7.833], [1.629, 9.198, 1.561], [0.057, 7.713, 8.805], [2.522, 2.491, 7.44], [10.648, 5.696, 10.368], [5.536, 5.784, 1.116], [7.224, 3.948, 0.204], [9.424, 2.906, 3.027], [6.592, 4.238, 2.89], [1.763, 5.958, 4.767], [8.696, 7.028, 8.46], [7.946, 2.577, 6.446], [6.064, 11.259, 4.192], [1.542, 5.449, 8.889], [2.709, 0.289, 5.967], [6.498, 10.119, 1.82], [6.233, 11.071, 10.603], [9.772, 4.982, 1.449], [9.752, 3.195, 10.822], [9.853, 8.828, 6.953], [1.538, 7.29, 10.845], [8.27, 0.482, 2.837], [4.178, 2.426, 5.503], [7.189, 8.849, 6.963], [6.31, 11.109, 7.909], [7.347, 8.648, 11.234], [4.177, 7.908, 4.36], [4.702, 9.069, 0.078], [1.317, 1.465, 0.009], [0.407, 10.389, 5.344], [1.719, 6.48, 2.217], [10.488, 6.187, 6.823], [9.189, 5.401, 4.007], [4.015, 1.113, 0.171], [3.094, 8.96, 9.163], [10.862, 0.649, 2.684], [0.876, 4.066, 0.592], [0.953, 9.911, 10.384], [8.326, 7.355, 5.303], [10.347, 7.894, 3.558], [4.095, 4.468, 7.75], [2.759, 0.338, 9.378], [2.375, 8.889, 5.931], [9.739, 1.261, 4.974], [3.493, 1.499, 2.668], [6.23, 5.958, 8.098], [6.06, 1.415, 1.894], [4.744, 9.465, 6.593], [5.64, 8.666, 8.983], [3.101, 2.974, 9.866], [5.826, 5.28, 5.711], [7.755, 1.881, 9.717], [5.135, 2.079, 8.48], [0.251, 4.401, 3.345], [4.761, 3.38, 1.038], [9.865, 0.704, 7.292], [10.598, 8.308, 0.479], [10.347, 3.383, 6.767], [8.148, 4.462, 9.159], [4.012, 6.919, 6.841], [9.4, 11.011, 0.065], [1.502, 2.56, 5.035], [7.865, 7.381, 2.78]], "Si": [[9.942, 4.428, 2.952], [0.652, 6.489, 9.692], [1.707, 10.34, 6.29], [3.796, 2.999, 8.368], [8.476, 8.796, 6.053], [1.695, 5.275, 3.305], [3.905, 8.242, 5.895], [2.727, 1.485, 10.539], [5.951, 9.55, 7.669], [2.708, 1.94, 5.861], [6.652, 0.187, 2.75], [4.543, 1.819, 1.536], [10.669, 4.478, 0.163], [5.035, 5.651, 7.085], [9.48, 2.087, 6.462], [0.855, 8.678, 0.27], [6.191, 9.756, 0.224], [10.099, 7.419, 7.806], [8.165, 3.334, 10.273], [2.046, 10.163, 9.223], [6.115, 4.273, 1.38], [9.577, 1.316, 3.303], [4.345, 8.295, 9.951], [9.032, 7.039, 3.822]]}}, "structure_relaxed_by_dft": {"cubic_cell_side_angstrom": 11.263, "positions_angstrom": {"Al": [[10.089, 10.882, 5.875], [6.307, 0.957, 9.324]], "La": [[5.988, 1.334, 5.931], [1.384, 2.202, 2.481], [10.472, 0.756, 10.065], [9.058, 9.389, 1.632], [1.425, 8.32, 3.591], [3.051, 5.299, 0.382], [5.819, 6.304, 3.55], [8.228, 5.083, 6.917], [7.069, 6.55, 10.152], [1.069, 4.688, 6.66]], "O": [[8.721, 10.07, 5.123], [4.34, 6.73, 10.164], [2.823, 4.272, 2.726], [1.212, 10.313, 7.821], [1.607, 9.211, 1.56], [0.073, 7.72, 8.795], [2.525, 2.49, 7.435], [10.659, 5.694, 10.352], [5.552, 5.761, 1.099], [7.227, 3.911, 0.196], [9.445, 2.899, 3.027], [6.603, 4.211, 2.878], [1.775, 5.955, 4.764], [8.702, 7.05, 8.457], [7.929, 2.579, 6.454], [6.042, 11.236, 4.191], [1.562, 5.45, 8.884], [2.709, 0.299, 5.958], [6.503, 10.119, 1.812], [6.217, 11.087, 10.597], [9.774, 4.986, 1.442], [9.764, 3.194, 10.814], [9.849, 8.849, 6.946], [1.539, 7.295, 10.846], [8.258, 0.49, 2.854], [4.184, 2.447, 5.5], [7.176, 8.835, 6.952], [6.329, 11.103, 7.913], [7.336, 8.65, 11.225], [4.194, 7.901, 4.375], [4.687, 9.086, 0.075], [1.301, 1.458, 0.006], [0.402, 10.394, 5.334], [1.748, 6.487, 2.209], [10.492, 6.201, 6.812], [9.207, 5.391, 4.016], [3.993, 1.103, 0.179], [3.084, 8.957, 9.153], [10.859, 0.63, 2.707], [0.886, 4.063, 0.593], [0.938, 9.904, 10.372], [8.332, 7.342, 5.306], [10.347, 7.889, 3.561], [4.095, 4.47, 7.749], [2.748, 0.338, 9.366], [2.374, 8.892, 5.926], [9.722, 1.256, 4.99], [3.477, 1.494, 2.674], [6.235, 5.955, 8.105], [6.048, 1.406, 1.895], [4.735, 9.474, 6.604], [5.637, 8.665, 8.984], [3.094, 2.969, 9.866], [5.823, 5.301, 5.715], [7.781, 1.875, 9.69], [5.139, 2.082, 8.488], [0.271, 4.411, 3.323], [4.756, 3.368, 1.028], [9.852, 0.701, 7.307], [10.576, 8.303, 0.471], [10.34, 3.378, 6.777], [8.168, 4.474, 9.161], [4.006, 6.928, 6.863], [9.366, 11.02, 0.105], [1.497, 2.576, 5.03], [7.859, 7.357, 2.781]], "Si": [[9.952, 4.425, 2.945], [0.668, 6.493, 9.682], [1.703, 10.345, 6.28], [3.796, 3.0, 8.369], [8.464, 8.79, 6.043], [1.717, 5.278, 3.296], [3.903, 8.245, 5.907], [2.716, 1.476, 10.535], [5.952, 9.548, 7.671], [2.71, 1.952, 5.85], [6.643, 0.183, 2.754], [4.529, 1.81, 1.541], [10.677, 4.479, 0.157], [5.032, 5.66, 7.094], [9.465, 2.083, 6.469], [0.84, 8.676, 0.268], [6.183, 9.767, 0.217], [10.105, 7.433, 7.798], [8.18, 3.328, 10.259], [2.033, 10.16, 9.211], [6.121, 4.247, 1.367], [9.573, 1.308, 3.318], [4.335, 8.298, 9.946], [9.033, 7.025, 3.824]]}}, "run_times": ["melt and quench on the learned potential PET-MAD-S 1.6 (with VASP's single points, to correct its pressure), 6 runs (102 atoms): 6,879 to 8,539 s each on 4 vCPUs (AMD EPYC).", "r²SCAN+rVV10 relaxation in VASP, 6 runs (102 atoms): 316 to 727 s each on 16 vCPUs (AMD EPYC, Intel Xeon).", "r²SCAN response to a field in VASP, 4 runs (102 atoms): 2,074 to 3,772 s each on 16 vCPUs (AMD EPYC).", "r²SCAN+rVV10 force constants in VASP, 4 runs (102 atoms): 959 to 1,322 s each on 16 vCPUs (AMD EPYC).", "r²SCAN+rVV10 elastic constants in VASP, 6 runs (102 atoms): 945 to 2,403 s each on 16 vCPUs (AMD EPYC, Intel Xeon).", "HSE06 levels in VASP, 4 runs (102 atoms): 186 to 326 s each on 16 vCPUs (AMD EPYC, Intel Xeon).", "r²SCAN optical spectrum in VASP, 4 runs (102 atoms): 582 to 2,141 s each on 16 vCPUs (AMD EPYC, Intel Xeon).", "r²SCAN response to a field in VASP (again, by damped steps, as the Born charges had missed their sum rule) (102 atoms): 3,653 s on 16 vCPUs (Intel Xeon)."]}